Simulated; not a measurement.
{"formula": "YNiZnGa2", "space_group": "I-4m2", "property": "plasma frequency and Fermi velocity", "method": {"name": "r²SCAN", "program": "The DFT code and BoltzTraP2 26.3.1", "known_error": "In our tests on 28 metals, its plasma frequencies missed the measured ones by 13% in the median and were mostly too high, most of all in the magnets Fe and FeSn, at 1.7 and 2.6 times the measured."}, "notes": ["BoltzTraP2 interpolated the bands from 264 irreducible k-points. The sums over the Fermi surface are at 300 K, without spin–orbit coupling. The plasma frequency is Drude's, unscreened. All electrons are taken to have one mean free path λ, which isn't calculated. Correlations that make electrons heavier are left out."], "values": {"plasma_frequency_eV": 5.44, "rms_fermi_velocity_1e5_m_per_s": 5.78, "resistivity_times_mean_free_path_1e-16_ohm_m2": 10.5, "lowest_plasma_frequency_eV": 5.31, "highest_plasma_frequency_eV": 5.7, "resistivity_times_mean_free_path_along_best_axis_1e-16_ohm_m2": 9.94, "resistivity_times_mean_free_path_along_worst_axis_1e-16_ohm_m2": 10.8}, "structure": {"cell": {"a": 4.089, "c": 10.158}, "sites": [["Y", "2a", 0, 0, 0], ["Ni", "2c", 0, 0.5, 0.25], ["Zn", "2d", 0, 0.5, 0.75], ["Ga", "4e", 0, 0, 0.3783]], "relaxed_in": "r²SCAN", "starting_structure": "a calculated one from the Alexandria database"}, "ground_state": {"method": "r²SCAN", "program": "dft", "energy_above_hull_meV_per_atom": 64, "magnetic_order": "none"}, "notes_on_the_results": {"notes": ["The plasma frequency is 5.31 eV in the ab plane and 5.70 along c, with a root mean square of 5.44. On their own k-mesh, these sums have 0.58 states per eV and atom at the Fermi level.", "The resistivity times λ is 10.8 × 10⁻¹⁶ Ω m² in the ab plane and 9.94 along c, with a harmonic mean of 10.5."]}, "run_times": {"this_property": ["r²SCAN single point with band energies, 3 runs (5 atoms, 512 k-points): from 15 s (bands at 89 k-points) to 30 s (bands at 320 k-points) on 4 vCPUs (AMD EPYC), summing to 69 s.", "BoltzTraP2, band interpolation and Boltzmann transport, 2 runs (5 atoms, 4 bands): 10 s (264 irreducible k-points) and 12 s (89 irreducible k-points) on 4 vCPUs (Intel Xeon).", "Together these used 6.1 vCPU-minutes."]}}